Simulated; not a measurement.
{"formula": "NaGe3P3", "space_group": "Pmc2_1", "property": "electric field gradients and quadrupole couplings", "method": {"name": "r²SCAN", "program": "dft", "known_error": "In our tests on 74 crystals, 83 quadrupole couplings of various elements lay typically 10% from the measured ones, and within 25% four times in five, though small ones can be far off."}, "notes": ["The gradients are for atoms at rest. Vzz is the tensor's principal value of largest size. A coupling is the size of eQVzz/h, for the isotope's tabulated quadrupole moment Q (Stone, IAEA, INDC(NDS)-0833, 2021). A site's number counts its element's sites in the structure's order.", "The remaining notes are on the crystal's structure and ground state.", "The gap in r²SCAN is typically 20 to 30% too narrow, by our tests."], "caution": "Some of these results are doubtful; see the notes after them.", "structure": {"cell": {"a": 3.63, "b": 8.412, "c": 10.444}, "sites": [["Na", "2a", 0, 0.1345, 0], ["Ge", "2a", 0, 0.2053, 0.2854], ["Ge", "2a", 0, 0.502, 0.8508], ["Ge", "2b", 0.5, 0.317, 0.5853], ["P", "2a", 0, 0.2725, 0.7209], ["P", "2b", 0.5, 0.129, 0.4226], ["P", "2b", 0.5, 0.434, 0.9875]], "relaxed_in": "r²SCAN", "starting_structure": "a measured one from the Crystallography Open Database"}, "values": {"sites": {"Na": {"Vzz_1e21_V_per_m2": -0.56, "asymmetry": 0.07, "Vzz_axis": "at 48° to its shortest bond (to P)", "isotope": "23Na", "quadrupole_coupling_size_MHz": 1.4, "highest_NQR_line_MHz": 0.703}, "Ge1": {"Vzz_1e21_V_per_m2": -11.6, "asymmetry": 0.19, "isotope": "73Ge", "quadrupole_coupling_size_MHz": 55.1, "highest_NQR_line_MHz": 9.16}, "Ge2": {"Vzz_1e21_V_per_m2": -6.87, "asymmetry": 0.01, "isotope": "73Ge", "quadrupole_coupling_size_MHz": 32.6, "highest_NQR_line_MHz": 5.43}, "Ge3": {"Vzz_1e21_V_per_m2": -2.39, "asymmetry": 0.02, "isotope": "73Ge", "quadrupole_coupling_size_MHz": 11.3, "highest_NQR_line_MHz": 1.89}, "P1": {"Vzz_1e21_V_per_m2": -5.89, "asymmetry": 0.07}, "P2": {"Vzz_1e21_V_per_m2": -6.1, "asymmetry": 0.89}, "P3": {"Vzz_1e21_V_per_m2": -4.26, "asymmetry": 0.2}}}, "ground_state": {"method": "r²SCAN", "program": "dft", "energy_above_hull_meV_per_atom": 0, "magnetic_order": "none"}, "notes_on_the_results": {"notes": ["Among the atoms of Na, Vzz lies along 2 different directions.", "Where the asymmetry is near 1, Vzz's sign and axis say little."]}, "run_times": {"this_property": ["r²SCAN single point with electric field gradients (14 atoms, 120 k-points): 24 s on 4 vCPUs (AMD EPYC)."]}}